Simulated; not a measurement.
{"formula": "ZrTe3O8", "space_group": "Ia-3", "property": "the electronic and static permittivities, Born charges and optical vibrations at Γ", "method": {"name": "the dielectric response, starting from the crystal as relaxed in HSEsol", "program": "our DFT code", "run_in": "HSEsol", "as_run": ["Our DFT code calculated the response to a field and the vibrations at Γ by perturbation theory in HSEsol, for the relaxed crystal. The force constants come from a coarser k-mesh than usual, and are corrected by the change that r²SCAN shows between the two."], "by_quantity": ["birefringence: HSEsol, of the electrons alone, at long wavelengths; in size", "refractive index: HSEsol, of the electrons alone, at long wavelengths"], "in_general": "Perturbation theory gives the electronic permittivity and, except in most magnets, the Born charges. Where it can't take the ground state's functional, another stands in. Harmonic vibrations give the ions' part. Against measurements, r²SCAN's electronic permittivity was typically 5% off (HSE06's 2%), at worst 31% high or 66% low, and the top frequency 3%. Across 120 crystals, r²SCAN's static permittivity was typically 4% off below 20, and 21% above. Our DFT code gives the electrons' response and force constants. A repeat uses VASP. Our own scripts take slopes where runs give only forces or Berry phases, impose symmetry and sum rules, find the modes, and apply Gonze and Lee's formulas."}, "notes": ["Our DFT code calculated the response to a field and the vibrations at Γ by perturbation theory in HSEsol, for the relaxed crystal. The force constants come from a coarser k-mesh than usual, and are corrected by the change that r²SCAN shows between the two."], "caution": "Some of these results are doubtful; see the notes after them.", "structure": {"cell": {"a": 11.257}, "sites": [["Zr", "8a", 0, 0, 0], ["Te", "24d", 0.2038, 0, 0.25], ["O", "16c", 0.1658, 0.1658, 0.1658], ["O", "48e", 0.0647, 0.1395, 0.5999]], "relaxed_in": "HSEsol", "starting_structure": "a measured one from the Crystallography Open Database"}, "values": {"electronic_permittivity": 4.13, "static_permittivity": null, "refractive_index": 2.031, "birefringence": 0, "lowest_optical_vibration_at_Γ_in_cm⁻¹": -68, "highest_vibration_at_Γ_without_the_longitudinal_shift_in_cm⁻¹": 906, "highest_vibration_at_Γ_with_the_longitudinal_shift_in_cm⁻¹": 906}, "notes_on_the_results": {"notes": ["Electronic permittivity ε∞, with the ions held: 4.13. Well below the gap and above the vibrations, the mean gives a refractive index of 2.031.", "Born charges in e, as means over directions: Zr +6.00, Te +4.30 (principal values +2.83, +3.55 and +6.51), O1 −2.62 (principal values −3.44, −3.44 and −0.97), O2 −2.27 (principal values −3.98, −1.82 and −1.02).", "The static permittivity is too unsure to count as a result. A vibration at Γ is imaginary, at 68i cm⁻¹, so in HSEsol the crystal would distort, unless zero-point motion or heat holds it. The ions' response holds only at a minimum. Moving the atoms along the vibration at 68i cm⁻¹ would lower the space group to Iba2 or R3, or further, depending on how its components are combined. From the electrons and the real vibrations alone, the static permittivity would be 17.5.", "Optical vibrations at Γ, without the longitudinal shift, run from 68i to 906 cm⁻¹, and number 141. Other imaginary ones lie at 64i cm⁻¹. The lowest one's kinetic energy is 85% Te and 11% O, and the highest one's 94% O. With the field that a long polar wave brings, the polar vibrations reach 849 cm⁻¹ at most, so the highest frequency is still the 906 of one that isn't polar."], "on_the_method": {"caveats": ["The static permittivity is too unsure to count as a result. A vibration at Γ is imaginary, at 68i cm⁻¹, so in HSEsol the crystal would distort, unless zero-point motion or heat holds it.", "Other imaginary ones lie at 64i cm⁻¹."]}}, "run_times": {"this_calculation": ["Our DFT code, HSEsol DFPT Γ-point phonons with their ground state (48 atoms, 2×2×2 k-mesh): 56 min on 32 vCPUs (Intel Xeon).", "Our DFT code, r²SCAN DFPT Γ-point phonons with their ground state, 2 runs (48 atoms): 57 s (2×2×2 k-mesh) and 3.2 min (3×3×3 k-mesh) on 16 vCPUs.", "Our DFT code, HSEsol single point (48 atoms, 2×2×2 k-mesh): 2.6 min on 16 vCPUs (Intel Xeon).", "Our DFT code, HSEsol DFPT permittivity and Born charges with their ground state (48 atoms, 2×2×2 k-mesh): 4.2 min on 32 vCPUs (AMD EPYC).", "Together these used 34 vCPU-hours."]}}